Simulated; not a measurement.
{"formula": "Ba4SrSn5O15", "space_group": "P4/mmm", "property": "lattice thermal conductivity", "of": {"temperature_K": 300}, "method": {"name": "harmonic phonons by finite displacements in r²SCAN", "program": "Our DFT code for the forces and phonopy 4.13 for the interpolation, with our own scripts for the force constants and sums", "known_error": "In our tests of r²SCAN, 11 of 136 crystals with a measured structure had an imaginary mode, and in 7 crystals whose lowest mode was at 20i to 73i cm⁻¹, VASP's lay within 9 cm⁻¹ of it."}, "notes": ["The values leave out spin–orbit coupling.", "The remaining notes are on the crystal's structure and ground state.", "The gap of an oxide of Zn, Cd, In or tetravalent Sn in r²SCAN is often half the real one."], "caution": "Some of these results are doubtful; see the notes after them.", "structure": {"cell": {"a": 4.117, "c": 20.585}, "sites": [["Ba", "2g", 0, 0, 0.1979], ["Ba", "2g", 0, 0, 0.3994], ["Sr", "1a", 0, 0, 0], ["Sn", "1d", 0.5, 0.5, 0.5], ["Sn", "2h", 0.5, 0.5, 0.098], ["Sn", "2h", 0.5, 0.5, 0.2989], ["O", "1c", 0.5, 0.5, 0], ["O", "2e", 0, 0.5, 0.5], ["O", "2h", 0.5, 0.5, 0.1985], ["O", "2h", 0.5, 0.5, 0.3995], ["O", "4i", 0, 0.5, 0.0963], ["O", "4i", 0, 0.5, 0.2988]], "relaxed_in": "r²SCAN", "starting_structure": "a calculated one from the Materials Project"}, "values": {"conductivity_W_per_m_K": null}, "ground_state": {"method": "r²SCAN", "program": "our DFT code", "energy_above_hull_meV_per_atom": 7, "magnetic_order": "none"}, "notes_on_the_results": {"notes": ["No conductivity was calculated, since the Boltzmann equation needs every phonon to be real.", "There are imaginary modes at 4 of the 6 wavevectors that were calculated. The lowest calculated mode is 92i cm⁻¹ at A. It has 94% of its kinetic energy on O. O moves furthest. So the crystal would distort at 0 K, unless zero-point motion prevents it. Heat can make such a structure stable, which harmonic phonons can't show."]}, "run_times": {"this_property": ["Our DFT code, r²SCAN single point (25 atoms, 128 k-points): 37 s on 4 vCPUs (AMD EPYC).", "Our DFT code, r²SCAN single point, 76 runs: from 14 s (25 atoms, 128 k-points) to 65 s (50 atoms, 64 k-points) on 16 vCPUs (AMD EPYC), summing to 51 min.", "Our DFT code, r²SCAN DFPT permittivity and Born charges with their ground state (25 atoms, 50 k-points, further k-points of its own for the field's response): 43 s on 16 vCPUs (AMD EPYC).", "phonopy, phonon spectrum and thermal properties from given force constants (25 atoms): 5 s on 4 vCPUs (AMD EPYC).", "phonopy, phonon density of states from given force constants (25 atoms): 3 s on 4 vCPUs (AMD EPYC).", "Together these used 14 vCPU-hours."]}}